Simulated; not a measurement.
{"formula": "ZnCoGe2O6", "space_group": "P-1", "property": "band gap", "method": {"name": "HSE06, without phonons or spin–orbit coupling", "program": "dft", "known_error": "In our tests on 44 magnetic insulators of 3d metals, HSE06 missed the measured gap, mostly an edge of absorption, by 0.7 eV on average, and was usually too wide."}, "notes": ["Whether the gap is direct is judged in the zone of the magnetic cell, which is twice as large as the crystal's primitive cell and folds its bands.", "Excitations within a partly filled d shell can absorb light far below this gap.", "The remaining notes are on the crystal's structure and ground state.", "r²SCAN+U can choose the wrong magnetic order, or give one to a crystal that really has none.", "With a U, an order of the d orbitals can distort a crystal far more than it really does."], "values": {"band_gap_eV": 2.95, "gap_type": "indirect", "least_direct_gap_eV": 3.01, "sizes_of_the_largest_moments_within_atomic_spheres_μB": {"Co": 2.63}}, "structure": {"cell": {"a": 5.188, "b": 6.65, "c": 6.651, "alpha": 85.64, "beta": 81.08, "gamma": 80.69}, "sites": [["Zn", "2i", 0.2494, 0.264, 0.233], ["Co", "2i", 0.251, 0.9089, 0.5937], ["Ge", "2i", 0.2192, 0.7914, 0.1063], ["Ge", "2i", 0.2798, 0.3939, 0.707], ["O", "2i", 0.0829, 0.2928, 0.9261], ["O", "2i", 0.1114, 0.6276, 0.6393], ["O", "2i", 0.1356, 0.9724, 0.2916], ["O", "2i", 0.3643, 0.2063, 0.5279], ["O", "2i", 0.3862, 0.8597, 0.8732], ["O", "2i", 0.4184, 0.573, 0.2082]], "relaxed_in": "r²SCAN+U (U = 2.3 eV on Co)", "starting_structure": "a calculated one from the Materials Project"}, "ground_state": {"method": "r²SCAN+U", "program": "dft", "energy_above_hull_meV_per_atom": 38, "band_gap_eV": 2.17, "magnetic_order": "antiferromagnetic"}, "notes_on_the_results": {"notes": ["The remaining notes are on the crystal's structure and ground state.", "The crystal's structure is within 0.1 Å of space group C2/c.", "The crystal's relaxation began in space group C2/c with 20 atoms in the primitive cell, and didn't keep that symmetry."]}, "run_times": {"this_property": ["HSE06 single point with band energies (40 atoms, 16 k-points, bands at 4 k-points, spin-polarised): 1.8 min on 32 vCPUs (AMD EPYC)."]}}